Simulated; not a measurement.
{"property": "hyperfine couplings of a paramagnetic defect, as ESR and ENDOR would see them", "host": "4H-SiC", "formula": "SiC", "defect": "a vacancy of C", "symbol": "v_C", "charge": 1, "spin_S": "1/2", "lies_on": "the quasi-cubic site of C", "method": "Every coupling is calculated by DFT, and not measured, in the plane-wave PAW program VASP 6.6.1 (a patched build), with the tensors as in Szász, Hornos, Marsman and Gali (Phys. Rev. B 88, 075202). Each is under its method's name: the screened hybrid HSE06; DD-PBE0, an unscreened hybrid with a share of 1/ε∞ = 0.151 of exact exchange (with ε∞ from r²SCAN in our DFT code); the meta-GGA r²SCAN; or the GGA PBEsol. With less exact exchange a trapped carrier tends to spread further. The cell has 160 sites, on r²SCAN's lattice from our DFT code, with the Γ point alone, a cutoff of 400 eV and the PAW files C and Si_GW. The starting structure and the spin came from an earlier search over sites, shapes and spins, in r²SCAN and HSE06 in our DFT code. HSE06 relaxed it at that spin, aiming at forces under 0.05 eV/Å. Each method was then made self-consistent at that one structure and spin, from HSE06's orbitals. To show the one k-point's error, which is probably smaller in the hybrids, PBEsol was also run on a 2×2×2 Monkhorst–Pack mesh. The contact term includes VASP's perturbative term for the core's polarisation at C, which VASP finds with a GGA's potential in every method. It leaves out the frozen core's polarisation at Si. The calculation is scalar-relativistic, with no spin–orbit coupling, and so has no g shift and no orbital term. It has no vibrations either. Nuclear spins, moments and abundances are from EasySpin's table, after Stone (IAEA INDC(NDS)-0658 and 0650).", "lab_check": "For nuclei other than transition-metal guests' own, the method passed its check against 73 measured couplings of 45 centres: HSE06's median error in a coupling's size was 7%, with 65 within 30%. DD-PBE0's was 7%, r²SCAN's 10% and PBEsol's 19%. HSE06's median error in 16 measured quadrupole couplings' sizes was 8%, and 58 of 71 centres had the point group of their source's model. Signs weren't checked, and many of the measured values were read from abstracts or from others' tables. Another 8 measured centres have no finished calculation. This centre was among the measured ones, and HSE06's error in size was +6% for the coupling of Si that it puts at 193 MHz, -2% for the coupling of Si that it puts at 151 MHz and -9% for the coupling of Si that it puts at 121 MHz.", "known_error": "In tests in HSE06 on a few centres, the largest coupling of the atom with the most spin changed by up to 7% in a cell twice as large (5 centres, in SiC, AlN, Si₃N₄ and HfO₂), by up to 3% with a higher cutoff and finer grids (9 centres), and by under 1% when relaxed further (10). In the first two of those tests, weaker couplings changed by up to 11% and 6%. All of those were at the Γ point. For five more centres in smaller cells of InGaZnO₄, In₂O₃ and ZnO, three of them at a mean-value point, the higher cutoff and finer grids changed none by over 4%. In narrower gaps the spin reaches further, and the errors are larger: for Se⁺ in Si, in PBEsol, 512 sites on a mesh changed the nearest Si's coupling by about 20%, and a weaker one by over a factor of two. Each PAW file was tested on a few small radicals or free ions, against all-electron X2C in PySCF in the same functional, with the coupling's operator by our own code. Each isotope below has VASP's error in a for the worst test with s-like spin, and for the worst with pure p or d spin, whose a comes from polarisation alone, where there was such a test. Those errors are percentages of the all-electron HSE06 value, and a positive one lies on the side away from zero. With p or d spin, much of r²SCAN's and PBEsol's difference from HSE06 in a is this error in the core's treatment, so b and the atoms' spins compare the functionals more fairly. The field gradients weren't tested in that way. Quadrupole couplings of B, Zn, Ga, Ge and In may be somewhat off. Searching 61 defects again, with three times the random moves, found a lower state at 7 of their 183 stable charges (4%).", "definitions": "Couplings are for H = S·A·I, with the state's whole spin S, and include the sign of the isotope's magnetic moment. The isotropic part a is the contact term. The axial part b is half of the dipolar principal value of largest size, so an axial tensor has a + 2b along its axis and a − b across it. At g = 2, 28.0 MHz splits a line by 1 mT. Vzz is the electric field gradient's principal value of largest size, and η is |Vxx − Vyy|/|Vzz|. In the methods other than HSE06, b and Vzz are from the principal values whose axes lie nearest to HSE06's. An atom's spin is the net spin, in electrons, of all the space that is nearer to it than to any other atom, so a vacancy's is shared among its neighbours. The parts by angular momentum are those within its PAW sphere, which misses much of a diffuse orbital and can take in some of a neighbour's. Places are in Å from the defect's middle. They and the axes are in the Cartesian frame of the primitive cell below. A small v is a vacancy.", "structure_in_HSE06": {"in_words": "A 4-fold site of C is empty.", "atoms_as_element_x_y_z_spin": ["Si 1.58 0.92 0.55 0.13", "Si -1.60 0.84 0.69 0.15", "Si -0.07 -1.81 0.70 0.15", "Si 0.09 0.05 -1.95 0.19"]}, "spin_on_all_atoms_by_element": {"HSE06": {"C": 0.27, "Si": 0.73}, "DD-PBE0": {"C": 0.28, "Si": 0.72}, "r²SCAN": {"C": 0.27, "Si": 0.73}, "PBEsol": {"C": 0.3, "Si": 0.7}, "PBEsol on the mesh": {"C": 0.3, "Si": 0.7}}, "isotopes": {"²⁹Si": {"I": "1/2", "γ/2π_MHz/T": -8.465, "natural_abundance_percent": 4.6832, "tests_on_radicals": {"with s-like spin": {"all_electron_a_in_HSE06_MHz": -416, "VASP's_error_percent": {"HSE06": 1, "r²SCAN": -5, "PBEsol": 2}}, "with pure p spin": {"all_electron_a_in_HSE06_MHz": -145, "VASP's_error_percent": {"HSE06": 3, "r²SCAN": -15, "PBEsol": 8}}, "VASP's_error_in_b_in_HSE06_percent": -1}}, "¹³C": {"I": "1/2", "γ/2π_MHz/T": 10.708, "natural_abundance_percent": 1.07, "tests_on_radicals": {"with s-like spin": {"all_electron_a_in_HSE06_MHz": 288, "VASP's_error_percent": {"HSE06": 1, "r²SCAN": 9, "PBEsol": 5}}, "with pure p spin": {"all_electron_a_in_HSE06_MHz": 83.2, "VASP's_error_percent": {"HSE06": 5, "r²SCAN": 40, "PBEsol": 19}}, "VASP's_error_in_b_in_HSE06_percent": 3}}}, "about_the_shells": "No symmetry was imposed on the runs. The approximate point group has those of the crystal's operations that keep the nearby atoms within 0.07 Å (0.2 Å in a flexible network, if its bonds match), and the main spins and their couplings within 15%, in HSE06 or on a mesh if one was run. Spins and tensors are averaged over it, since the supercell and its k-point often have less symmetry than the defect. Where they split like nuclei by more than that, the group found is too low. A shell is the nuclei of one element that lie about as far from the defect's middle and whose principal values match within about 5% of the largest, by symmetry or by chance. Its values are their mean, and its place, neighbours and axis are those of one of them. Only the defect's own atoms, those with the most spin and the most strongly coupled are given, and none that lies nearly as close to the defect's image in the next cell. The values are for one frozen structure, whose spin can be gathered on fewer atoms than ESR finds. A real centre that hops or tunnels between like distortions shows their average, and one on another of the host's sites may differ.", "approximate_point_group": "Cs", "shells": [{"nucleus": "²⁹Si", "count": 1, "role": "the one with the most spin in HSE06", "place_Å": "0.09 0.05 -1.94", "neighbours": "3 C at 1.85 to 1.90 Å", "spin_on_each_atom": {"HSE06": 0.189, "DD-PBE0": 0.184, "r²SCAN": 0.192, "PBEsol": 0.173, "PBEsol on the mesh": 0.167}, "spin_in_its_sphere_in_HSE06": {"s": 0.017, "p": 0.06, "d": 0.007}, "isotropic_a_MHz": {"HSE06": -150, "DD-PBE0": -149, "r²SCAN": -177, "PBEsol": -149, "PBEsol on the mesh": -140}, "axial_b_MHz": {"HSE06": -21.2, "DD-PBE0": -20.7, "r²SCAN": -21.6, "PBEsol": -19.2, "PBEsol on the mesh": -18.6}, "principal_values_in_HSE06_MHz": [-193, -130, -128], "axis_of_b_in_HSE06": "0.13 0.08 0.99"}, {"nucleus": "²⁹Si", "count": 2, "place_Å": "-0.07 -1.81 0.70", "from_the_nearest_atom_with_the_most_spin_Å": 3.24, "neighbours": "3 C at 1.86 to 1.90 Å", "spin_on_each_atom": {"HSE06": 0.145, "DD-PBE0": 0.142, "r²SCAN": 0.147, "PBEsol": 0.133, "PBEsol on the mesh": 0.138}, "spin_in_its_sphere_in_HSE06": {"s": 0.013, "p": 0.044, "d": 0.006}, "isotropic_a_MHz": {"HSE06": -119, "DD-PBE0": -118, "r²SCAN": -139, "PBEsol": -116, "PBEsol on the mesh": -116}, "axial_b_MHz": {"HSE06": -15.8, "DD-PBE0": -15.5, "r²SCAN": -16.2, "PBEsol": -14.2, "PBEsol on the mesh": -14.7}, "principal_values_in_HSE06_MHz": [-151, -105, -102], "axis_of_b_in_HSE06": "-0.12 0.96 -0.24"}, {"nucleus": "²⁹Si", "count": 1, "place_Å": "1.58 0.92 0.55", "from_the_nearest_atom_with_the_most_spin_Å": 3.04, "neighbours": "3 C at 1.86 to 1.91 Å", "spin_on_each_atom": {"HSE06": 0.132, "DD-PBE0": 0.131, "r²SCAN": 0.132, "PBEsol": 0.126, "PBEsol on the mesh": 0.127}, "spin_in_its_sphere_in_HSE06": {"s": 0.011, "p": 0.036, "d": 0.008}, "isotropic_a_MHz": {"HSE06": -94.3, "DD-PBE0": -94.4, "r²SCAN": -112, "PBEsol": -97.1, "PBEsol on the mesh": -95.2}, "axial_b_MHz": {"HSE06": -13.5, "DD-PBE0": -13.3, "r²SCAN": -13.8, "PBEsol": -12.4, "PBEsol on the mesh": -12.8}, "principal_values_in_HSE06_MHz": [-121, -81.8, -79.9], "axis_of_b_in_HSE06": "0.71 0.41 0.57"}, {"nucleus": "¹³C", "count": 2, "place_Å": "1.57 -0.89 -2.53", "from_the_nearest_atom_with_the_most_spin_Å": 1.85, "neighbours": "4 Si at 1.85 to 1.90 Å", "spin_on_each_atom": {"HSE06": 0.034, "DD-PBE0": 0.034, "r²SCAN": 0.034, "PBEsol": 0.034, "PBEsol on the mesh": 0.032}, "spin_in_its_sphere_in_HSE06": {"s": 0.004, "p": 0.015}, "isotropic_a_MHz": {"DD-PBE0": 21.7, "r²SCAN": 25.7, "PBEsol": 20.4, "PBEsol on the mesh": 18.2}, "core's_part_of_a_in_HSE06_MHz": -2.76, "axial_b_MHz": {"HSE06": 3.21, "DD-PBE0": 3.2, "r²SCAN": 3.24, "PBEsol": 3.07, "PBEsol on the mesh": 2.95}, "principal_values_in_HSE06_MHz": [28.8, 19.2, 19.1], "axis_of_b_in_HSE06": "-0.54 0.39 0.75"}, {"nucleus": "¹³C", "count": 4, "place_Å": "-0.01 -1.79 2.56", "from_the_nearest_atom_with_the_most_spin_Å": 4.87, "neighbours": "4 Si at 1.86 to 1.89 Å", "spin_on_each_atom": {"HSE06": 0.028, "DD-PBE0": 0.028, "r²SCAN": 0.027, "PBEsol": 0.027, "PBEsol on the mesh": 0.028}, "spin_in_its_sphere_in_HSE06": {"s": 0.003, "p": 0.013}, "isotropic_a_MHz": {"HSE06": 18.3, "DD-PBE0": 17.8, "r²SCAN": 20.9, "PBEsol": 16.6, "PBEsol on the mesh": 15.5}, "core's_part_of_a_in_HSE06_MHz": -2.22, "axial_b_MHz": {"HSE06": 2.65, "DD-PBE0": 2.63, "r²SCAN": 2.65, "PBEsol": 2.49, "PBEsol on the mesh": 2.54}, "principal_values_in_HSE06_MHz": [23.7, 15.8, 15.5], "axis_of_b_in_HSE06": "0.00 -0.47 0.88"}, {"nucleus": "¹³C", "count": 2, "place_Å": "-1.56 -2.67 0.00", "from_the_nearest_atom_with_the_most_spin_Å": 3.74, "neighbours": "4 Si at 1.86 to 1.89 Å", "spin_on_each_atom": {"HSE06": 0.025, "DD-PBE0": 0.024, "r²SCAN": 0.024, "PBEsol": 0.023, "PBEsol on the mesh": 0.025}, "spin_in_its_sphere_in_HSE06": {"s": 0.002, "p": 0.011}, "isotropic_a_MHz": {"HSE06": 13.5, "DD-PBE0": 12.7, "r²SCAN": 15.8, "PBEsol": 11.1, "PBEsol on the mesh": 12.0}, "core's_part_of_a_in_HSE06_MHz": -2.05, "axial_b_MHz": {"HSE06": 2.47, "DD-PBE0": 2.44, "r²SCAN": 2.49, "PBEsol": 2.29, "PBEsol on the mesh": 2.36}, "principal_values_in_HSE06_MHz": [18.4, 11.0, 11.0], "axis_of_b_in_HSE06": "0.57 0.82 0.11"}, {"nucleus": "²⁹Si", "count": 2, "place_Å": "1.55 -0.89 -4.43", "from_the_nearest_atom_with_the_most_spin_Å": 3.03, "neighbours": "4 C at 1.88 to 1.90 Å", "spin_on_each_atom": {"HSE06": 0.01, "DD-PBE0": 0.011, "r²SCAN": 0.011, "PBEsol": 0.011, "PBEsol on the mesh": 0.011}, "spin_in_its_sphere_in_HSE06": {"s": 0.002, "p": 0.004, "d": 0.001}, "isotropic_a_MHz": {"r²SCAN": -16.1, "PBEsol": -14.8, "PBEsol on the mesh": -13.2}, "axial_b_MHz": {"HSE06": -1.68, "DD-PBE0": -1.69, "r²SCAN": -1.76, "PBEsol": -1.66, "PBEsol on the mesh": -1.6}, "principal_values_in_HSE06_MHz": [-18.1, -13.1, -13.0], "axis_of_b_in_HSE06": "0.20 -0.17 0.96"}, {"nucleus": "²⁹Si", "count": 1, "place_Å": "-0.01 -0.01 3.16", "from_the_nearest_atom_with_the_most_spin_Å": 5.1, "neighbours": "4 C at 1.88 to 1.89 Å", "spin_on_each_atom": {"HSE06": 0.006, "DD-PBE0": 0.006, "r²SCAN": 0.005, "PBEsol": 0.007, "PBEsol on the mesh": 0.007}, "spin_in_its_sphere_in_HSE06": {"s": 0.002, "p": 0.002}, "isotropic_a_MHz": {"HSE06": -14.1, "DD-PBE0": -14.0, "r²SCAN": -16.0, "PBEsol": -13.6, "PBEsol on the mesh": -12.8}, "axial_b_MHz": {"HSE06": -1.01, "DD-PBE0": -1.01, "r²SCAN": -1.02, "PBEsol": -1.0, "PBEsol on the mesh": -1.18}, "principal_values_in_HSE06_MHz": [-16.1, -13.5, -12.7], "axis_of_b_in_HSE06": "0.85 0.49 0.21"}], "agreement_between_methods": {"about": "Each is against HSE06. The overlap is 1 − Σ|s − s′|/Σ(|s| + |s′|) over all atoms, and is 1 where their spins are the same. The counts and the mean are over the shells above that have a principal value of 5 MHz or more in HSE06, and the mean is of the changes' sizes, in the principal value whose axis lies nearest to that of HSE06's largest.", "DD-PBE0": {"overlap_of_the_atoms'_spins": 0.99, "shells_with_the_same_sign_of_a": "8 of 8", "same_strongest_shell": true, "mean_change_in_the_largest_principal_value_percent": 2}, "r²SCAN": {"overlap_of_the_atoms'_spins": 0.99, "shells_with_the_same_sign_of_a": "8 of 8", "same_strongest_shell": true, "mean_change_in_the_largest_principal_value_percent": 12}, "PBEsol": {"overlap_of_the_atoms'_spins": 0.95, "shells_with_the_same_sign_of_a": "8 of 8", "same_strongest_shell": true, "mean_change_in_the_largest_principal_value_percent": 5}}, "host_crystal": {"space_group": "P6_3mc", "primitive_cell_Å": ["3.0779 0.0000 0.0000", "-1.5390 2.6655 0.0000", "0.0000 0.0000 10.0772"], "supercell_matrix": [[0, 4, 0], [2, -1, -1], [-5, -2, 0]], "nearest_image_Å": 12.3}, "run_times": ["a rough start in PBEsol or PBEsol+U, an HSE06 relaxation, and the couplings in HSE06 and then in the three other methods, and in PBEsol on a mesh, in VASP (159 atoms): 2,712 s on 16 vCPUs (AMD EPYC)."]}